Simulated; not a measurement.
{"formula": "Ca2Rh2In3Sn", "space_group": "Cm", "property": "Mössbauer parameters", "of": {"nucleus": "119Sn"}, "method": {"name": "r²SCAN", "program": "dft", "known_error": "In our tests its isomer shifts missed 27 measured ones by 0.12 mm/s on average, and its splittings were typically a quarter off, and too large for tin(II)."}, "notes": ["The parameters are for atoms at rest. Velocities are for the γ ray of 23.87 keV. The splitting has the sign of eQVzz, for the excited level's tabulated quadrupole moment Q of −132 mb (Stone, IAEA, INDC(NDS)-0833, 2021).", "The isomer shift is against CaSnO₃ or SnO₂, from the density at the nucleus by a straight line that is fitted to the measured shifts of 27 sites. How well it ranks similar crystals hasn't been tested.", "Spin–orbit coupling is left out, which can move the gradients at and beside In and Sn. In our tests it moved some heavy elements' by next to nothing, and Bi's in Bi₂Se₃ by over half."], "values": {"sites": {"Sn": {"isomer_shift_mm_per_s": 1.78, "quadrupole_splitting_mm_per_s": -1.1, "Vzz_1e21_V_per_m2": 13.2, "asymmetry": 0.23, "Vzz_axis": "along a"}}}, "structure": {"cell": {"a": 10.519, "b": 4.392, "c": 7.697, "beta": 90.32}, "sites": [["Ca", "2a", 0, 0, 0], ["Ca", "2a", 0.1293, 0, 0.5017], ["Rh", "2a", 0.2767, 0, 0.992], ["Rh", "2a", 0.8491, 0, 0.5044], ["In", "2a", 0.415, 0, 0.2988], ["In", "2a", 0.4202, 0, 0.6946], ["In", "2a", 0.7129, 0, 0.1995], ["Sn", "2a", 0.7135, 0, 0.8026]], "relaxed_in": "r²SCAN", "starting_structure": "a calculated one from the Open Quantum Materials Database"}, "ground_state": {"method": "r²SCAN", "program": "dft", "energy_above_hull_meV_per_atom": 0, "magnetic_order": "none"}, "notes_on_the_results": {"notes": ["By Löwdin's projections, Sn's valence shell holds 1.32 s and 2.77 p electrons, of which the p orbital along the axis of Vzz holds 0.86 electrons, and the two across it 0.96 each on average. These counts move charge from anions to cations, so they compare only between sites with like neighbours, and to about 0.03 electron. In our tests an imbalance of under 0.2 electron followed the gradient poorly. In a few test crystals an s electron was worth about +3.6 mm/s of shift, and a p electron −0.4."]}, "run_times": {"this_property": ["r²SCAN single point with electric field gradients, 2 runs (8 atoms): 29 s (1,080 k-points) and 59 s (2,240 k-points) on 16 vCPUs (AMD EPYC).", "r²SCAN single point (8 atoms, 540 k-points): 19 s on 16 vCPUs (AMD EPYC).", "Together these used 29 vCPU-minutes."]}}